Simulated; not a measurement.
{"material": "amorphous SiO₂/largely crystalline HfO₂ with an oxide layer of 50% V and 50% Zr", "family": "dipole layers between amorphous silica and largely crystalline hafnia", "design": {"dopant": "V", "codopant": "Zr", "share": 50}, "added_cations_1e14_per_cm2": {"V": 3.63, "Zr": 3.63}, "method": "Learned potentials made this structure. NEP89 quenched the two films, and PET-MAD relaxed them, and then, with every mass set to 25 u, melted the middle of the stack at 5000 K, held it at 3200 K for 4.5 ps, cooled it to 1400 K in 9 ps and then to 100 K, and relaxed it. r²SCAN at 500 eV (PAW, Γ point, dipole correction) then relaxed it for up to 12 steps, towards 0.12 eV/Å. Atoms tagged 0 stayed where the potentials put them, and those tagged 2 moved as one body. The undoped stacks' and crystalline oxides' values were calculated beforehand in the DFT code, with the same PAW files. A threshold shift is the vacuum step of a blank, which is the same stack with a layer of HfO₂, less this stack's.", "check_against_measurements": "This method missed its check: for six elements, differences between mean shifts were 0.32 V off, where 0.25 was allowed and predicting no change gives 0.44. That supports a large change's direction, and not its size. The other quantities are unchecked. No measured shift was compared for V. No measured shift was compared for Zr.", "limits": "There is no silicon channel, gate metal or fixed charge, and the layer was put at the interface by hand. The potentials have no explicit long-range electrostatics. PET-MAD's energies favour large dipoles more than r²SCAN's do, so it probably exaggerates differences between layers. The slab's free faces can set its gap. The melt's height is fixed by an assumed volume for each oxide, which the added thickness mostly repeats.", "note": "This is one small glass. Its step scatters from glass to glass by 0.6 to 1.2 V, depending on the layer, so only the mean of many is a prediction. A state's shares are as the DFT code divides it among the atoms, and another division would give other shares.", "zero_of_the_shifts": "The blank only adds HfO₂ to HfO₂, which should shift nothing, yet its vacuum step lies 0.26 ± 0.05 V from that of the stack with no layer, for an unknown cause. So the zero of these shifts is unsure by about that much, and those from the blank were mostly more negative than the measured ones. This layer's mean shift is negative from the blank and positive from the stack with no layer, so the calculation doesn't show which way it moves a threshold.", "threshold_shift_of_all_cells_V": {"mean": -0.211, "standard_error": 0.069, "cells": 127, "mean_from_the_stack_with_no_layer": 0.052}, "r2SCAN": {"vacuum_step_hafnia_less_silica_eV": -0.556, "slab_gap_eV": 2.123, "highest_filled_state_shares": {"Si": 0.0, "O": 0.94, "Hf": 0.06, "V": 0.0, "Zr": 0.0}, "lowest_empty_state_shares": {"Si": 0.01, "O": 0.27, "Hf": 0.03, "V": 0.67, "Zr": 0.02}, "threshold_shift_V": -0.604, "largest_force_left_eV_per_angstrom": 0.082, "dopants": {"V": {"effective_coordination_number": 3.89, "oxygen_bond_angstrom": 1.72, "share_of_its_oxygens_on_Si": 0.29, "share_of_its_oxygens_on_Hf": 0.59}, "Zr": {"effective_coordination_number": 4.98, "oxygen_bond_angstrom": 2.079, "share_of_its_oxygens_on_Si": 0.2, "share_of_its_oxygens_on_Hf": 0.75}}, "Si_O_Si_bridges": 44, "oxygens_on_one_Si": 9, "O_O_bonds": 0}, "structure_from_the_learned_potentials": {"cell_angstrom": [10.5, 10.5, 30.0], "elements": "Si Si O O Si O Si O Si Si O O O O O O Si O O Si O O Si O O O O O Si O O O O Si O O Si Si O O Si O Si Si O O Si Si O O O O O O Si O O O O O O O Si O O Si O Si Si O O Si O O O O O O Hf O Hf O O O Hf O O O O O O O Hf O O Hf O O O Hf O Hf Hf Hf Hf O Hf O Hf Hf O Hf O O O O O Hf O O Hf Hf O O Hf Hf O O O O O O O O O Hf Hf O O O Hf O Hf Hf O O O V V V O V O O O Zr O Zr O O O Zr O O O O Zr O O O", "tags": "01010000111000011101111001001111111001100001110001010110001110011110111022211112211121111122122211112122122121122121211221212111121112221121111211111111111111111111111111", "positions_angstrom": [[4.026, 0.804, 6.159], [8.849, 4.636, 10.271], [7.85, 9.579, 5.312], [4.384, 6.528, 12.709], [6.425, 9.243, 6.07], [7.815, 1.216, 8.526], [9.622, 6.257, 5.988], [5.628, 2.714, 8.806], [6.228, 8.86, 10.442], [2.566, 2.864, 10.535], [1.336, 3.536, 11.317], [0.784, 2.546, 5.468], [5.471, 4.987, 5.519], [0.204, 5.222, 5.287], [9.85, 6.064, 7.606], [5.97, 7.618, 9.474], [6.98, 2.168, 9.595], [4.829, 9.708, 10.321], [6.724, 6.075, 7.58], [6.653, 6.226, 9.164], [8.075, 6.011, 9.892], [3.454, 4.075, 10.013], [0.88, 5.1, 11.266], [9.876, 7.841, 5.641], [8.093, 5.905, 5.478], [3.613, 2.08, 11.457], [2.8, 4.302, 5.407], [1.184, 4.244, 7.48], [5.703, 7.384, 13.161], [6.586, 1.379, 10.965], [1.197, 5.875, 9.804], [2.059, 1.978, 9.298], [6.692, 10.221, 20.407], [4.739, 4.057, 9.07], [5.683, 5.117, 9.777], [3.598, 0.368, 7.692], [8.024, 10.09, 8.436], [2.858, 7.071, 12.537], [6.316, 8.314, 11.962], [4.524, 2.376, 6.002], [1.084, 0.961, 5.771], [5.212, 10.276, 5.686], [9.383, 9.387, 5.882], [7.914, 6.702, 14.833], [9.947, 4.188, 9.195], [0.732, 1.775, 15.779], [1.238, 4.073, 5.868], [2.177, 0.593, 8.481], [4.113, 4.438, 7.659], [5.749, 3.651, 15.56], [6.049, 7.687, 5.672], [2.886, 7.944, 11.163], [2.629, 0.649, 5.29], [7.676, 9.524, 9.954], [6.742, 1.45, 12.575], [6.734, 9.429, 7.672], [9.28, 9.691, 7.488], [1.032, 0.646, 7.358], [7.827, 3.392, 10.239], [7.917, 8.349, 14.217], [3.116, 10.223, 12.225], [10.432, 10.447, 5.189], [4.257, 4.004, 6.102], [7.903, 0.413, 13.054], [9.77, 5.051, 11.574], [3.278, 9.457, 10.789], [7.886, 5.082, 15.616], [0.467, 5.274, 8.5], [3.741, 1.114, 12.725], [6.844, 6.275, 13.627], [2.229, 9.94, 9.634], [6.55, 6.152, 5.985], [5.514, 9.81, 23.999], [7.98, 8.391, 22.656], [2.964, 9.934, 24.112], [2.003, 8.217, 18.588], [9.83, 4.305, 17.782], [0.174, 1.147, 22.031], [5.878, 5.299, 16.644], [10.487, 9.961, 24.155], [9.816, 1.387, 23.802], [6.68, 6.567, 20.515], [0.232, 8.299, 22.064], [5.678, 0.052, 15.999], [9.582, 4.724, 23.669], [6.893, 4.942, 18.314], [9.656, 7.224, 18.233], [8.851, 5.379, 19.852], [6.686, 1.94, 18.264], [9.522, 2.965, 20.334], [3.075, 6.591, 24.04], [8.004, 4.539, 22.485], [0.137, 1.307, 19.858], [0.579, 3.05, 23.949], [8.448, 6.417, 24.13], [6.735, 9.995, 22.429], [7.188, 2.907, 13.159], [1.521, 2.929, 20.279], [5.376, 5.031, 22.014], [0.879, 8.019, 15.102], [5.543, 1.335, 22.193], [5.445, 8.351, 19.85], [4.219, 8.273, 23.55], [1.908, 3.046, 22.423], [2.909, 10.081, 18.792], [2.731, 8.3, 22.136], [1.62, 9.997, 22.506], [3.29, 2.584, 16.482], [4.27, 1.087, 23.803], [10.323, 0.381, 16.977], [1.633, 1.241, 18.364], [9.641, 8.066, 23.707], [0.388, 6.477, 24.011], [8.816, 8.076, 20.357], [2.809, 4.838, 22.195], [6.728, 3.19, 20.366], [5.796, 1.777, 24.811], [2.953, 3.006, 18.635], [1.861, 4.749, 18.442], [8.666, 2.997, 24.511], [6.945, 6.365, 22.612], [8.192, 3.321, 18.873], [8.054, 0.907, 23.081], [9.423, 1.749, 18.203], [4.338, 4.974, 23.704], [5.471, 4.837, 19.958], [4.249, 6.638, 19.575], [9.598, 6.712, 14.954], [0.3, 4.728, 22.026], [3.495, 3.051, 23.873], [1.448, 10.044, 20.42], [5.446, 8.323, 21.913], [4.189, 3.101, 20.203], [5.567, 6.803, 23.986], [2.749, 1.182, 22.281], [1.702, 6.501, 22.442], [5.559, 1.434, 20.026], [1.123, 6.484, 20.36], [6.027, 4.33, 24.491], [4.256, 1.277, 18.332], [0.252, 4.698, 19.871], [4.178, 10.093, 20.259], [0.3, 8.32, 19.79], [6.856, 2.844, 23.571], [2.842, 1.754, 13.905], [1.17, 9.512, 16.309], [5.218, 8.322, 14.381], [8.749, 9.793, 14.134], [2.094, 2.584, 15.253], [7.81, 3.385, 14.762], [4.379, 6.7, 16.561], [8.255, 7.018, 19.209], [6.976, 7.121, 16.132], [8.856, 10.257, 15.776], [9.475, 3.615, 14.592], [10.332, 5.0, 16.021], [5.288, 1.058, 13.195], [5.537, 1.852, 16.639], [1.304, 6.486, 16.366], [6.874, 7.994, 18.442], [4.411, 8.932, 17.986], [5.557, 8.583, 16.323], [1.747, 5.896, 12.352], [7.696, 2.13, 15.813], [10.302, 9.321, 13.747], [2.345, 7.857, 13.85], [2.92, 6.468, 17.983], [1.545, 4.161, 15.087], [4.417, 4.483, 18.029], [10.126, 9.976, 18.781]]}, "structure_after_r2SCAN": {"cell_angstrom": [10.5, 10.5, 30.0], "elements": "Si Si O O Si O Si O Si Si O O O O O O Si O O Si O O Si O O O O O Si O O O O Si O O Si Si O O Si O Si Si O O Si Si O O O O O O Si O O O O O O O Si O O Si O Si Si O O Si O O O O O O Hf O Hf O O O Hf O O O O O O O Hf O O Hf O O O Hf O Hf Hf Hf Hf O Hf O Hf Hf O Hf O O O O O Hf O O Hf Hf O O Hf Hf O O O O O O O O O Hf Hf O O O Hf O Hf Hf O O O V V V O V O O O Zr O Zr O O O Zr O O O O Zr O O O", "tags": "01010000111000011101111001001111111001100001110001010110001110011110111022211112211121111122122211112122122121122121211221212111121112221121111211111111111111111111111111", "positions_angstrom": [[4.026, 0.804, 6.159], [8.854, 4.622, 10.272], [7.85, 9.579, 5.312], [4.386, 6.549, 12.722], [6.425, 9.243, 6.07], [7.815, 1.216, 8.526], [9.622, 6.257, 5.988], [5.628, 2.714, 8.806], [6.23, 8.855, 10.455], [2.571, 2.853, 10.551], [1.332, 3.527, 11.313], [0.784, 2.546, 5.468], [5.471, 4.987, 5.519], [0.204, 5.222, 5.287], [9.85, 6.064, 7.606], [5.982, 7.606, 9.495], [6.977, 2.165, 9.596], [4.823, 9.687, 10.304], [6.724, 6.075, 7.58], [6.657, 6.218, 9.167], [8.082, 5.995, 9.886], [3.459, 4.058, 10.017], [0.888, 5.092, 11.265], [9.876, 7.841, 5.641], [8.093, 5.905, 5.478], [3.602, 2.083, 11.498], [2.8, 4.302, 5.407], [1.184, 4.244, 7.48], [5.707, 7.395, 13.192], [6.573, 1.365, 10.953], [1.2, 5.867, 9.803], [2.071, 1.964, 9.312], [6.694, 10.262, 20.41], [4.739, 4.053, 9.071], [5.683, 5.113, 9.777], [3.598, 0.368, 7.692], [8.024, 10.09, 8.436], [2.858, 7.069, 12.533], [6.309, 8.333, 11.986], [4.524, 2.376, 6.002], [1.084, 0.961, 5.771], [5.212, 10.276, 5.686], [9.383, 9.387, 5.882], [7.919, 6.663, 14.839], [9.95, 4.182, 9.19], [0.749, 1.771, 15.8], [1.238, 4.073, 5.868], [2.177, 0.593, 8.481], [4.113, 4.438, 7.659], [5.761, 3.615, 15.569], [6.049, 7.687, 5.672], [2.881, 7.918, 11.144], [2.629, 0.649, 5.29], [7.678, 9.516, 9.952], [6.736, 1.404, 12.564], [6.734, 9.429, 7.672], [9.28, 9.691, 7.488], [1.032, 0.646, 7.358], [7.837, 3.377, 10.239], [7.92, 8.326, 14.261], [3.101, 10.2, 12.196], [10.432, 10.447, 5.189], [4.257, 4.004, 6.102], [7.904, 0.367, 13.02], [9.776, 5.043, 11.57], [3.271, 9.432, 10.766], [7.895, 5.034, 15.593], [0.467, 5.274, 8.5], [3.738, 1.071, 12.729], [6.852, 6.27, 13.62], [2.221, 9.919, 9.612], [6.55, 6.152, 5.985], [5.515, 9.871, 24.007], [7.981, 8.451, 22.665], [2.965, 9.994, 24.121], [1.984, 8.259, 18.592], [9.862, 4.339, 17.772], [0.177, 1.218, 22.039], [5.879, 5.27, 16.649], [10.488, 10.022, 24.164], [9.817, 1.448, 23.811], [6.684, 6.606, 20.504], [0.228, 8.348, 22.071], [5.7, 0.024, 16.07], [9.584, 4.785, 23.678], [6.918, 4.998, 18.312], [9.646, 7.276, 18.206], [8.863, 5.418, 19.836], [6.698, 1.981, 18.277], [9.538, 3.013, 20.329], [3.076, 6.652, 24.048], [8.005, 4.6, 22.494], [0.152, 1.354, 19.856], [0.58, 3.111, 23.957], [8.45, 6.477, 24.138], [6.736, 10.056, 22.438], [7.168, 2.861, 13.156], [1.53, 2.974, 20.277], [5.392, 5.071, 22.022], [0.859, 8.004, 15.094], [5.544, 1.395, 22.202], [5.453, 8.375, 19.859], [4.22, 8.334, 23.559], [1.91, 3.107, 22.432], [2.925, 10.109, 18.834], [2.732, 8.361, 22.145], [1.621, 10.057, 22.514], [3.296, 2.572, 16.497], [4.272, 1.148, 23.812], [10.31, 0.384, 16.984], [1.65, 1.261, 18.374], [9.642, 8.126, 23.716], [0.39, 6.537, 24.02], [8.803, 8.089, 20.351], [2.81, 4.899, 22.204], [6.754, 3.234, 20.37], [5.797, 1.838, 24.819], [2.97, 3.036, 18.656], [1.898, 4.791, 18.477], [8.667, 3.057, 24.52], [6.946, 6.426, 22.621], [8.217, 3.359, 18.866], [8.055, 0.967, 23.09], [9.44, 1.785, 18.194], [4.339, 5.035, 23.713], [5.485, 4.869, 19.969], [4.25, 6.647, 19.589], [9.606, 6.677, 14.935], [0.306, 4.786, 22.03], [3.496, 3.112, 23.882], [1.438, 10.09, 20.431], [5.454, 8.365, 21.925], [4.193, 3.13, 20.234], [5.568, 6.864, 23.995], [2.75, 1.243, 22.29], [1.703, 6.561, 22.45], [5.58, 1.479, 20.039], [1.112, 6.542, 20.364], [6.028, 4.39, 24.499], [4.275, 1.289, 18.371], [0.268, 4.747, 19.882], [4.176, 10.11, 20.303], [0.285, 8.372, 19.808], [6.857, 2.904, 23.58], [2.857, 1.664, 13.947], [1.118, 9.487, 16.302], [5.248, 8.297, 14.443], [8.747, 9.766, 14.123], [2.116, 2.561, 15.257], [7.804, 3.33, 14.757], [4.4, 6.696, 16.605], [8.259, 7.038, 19.183], [7.004, 7.067, 16.155], [8.863, 10.254, 15.758], [9.479, 3.547, 14.601], [10.352, 4.97, 15.992], [5.29, 0.984, 13.178], [5.54, 1.834, 16.667], [1.305, 6.473, 16.355], [6.865, 8.041, 18.421], [4.405, 8.928, 18.026], [5.607, 8.557, 16.397], [1.763, 5.879, 12.348], [7.68, 2.072, 15.802], [10.286, 9.284, 13.711], [2.326, 7.862, 13.835], [2.914, 6.522, 18.003], [1.578, 4.14, 15.056], [4.458, 4.455, 18.04], [10.112, 10.012, 18.799]]}, "run_times": ["melt and quench of 2 cells with the learned potential PET-MAD, 64 runs (170 atoms): 2,926 to 6,431 s each on 4 vCPUs (AMD EPYC, Intel Xeon).", "r²SCAN relaxation, 128 runs (170 atoms): 110 to 1,240 s each on 16 vCPUs (AMD EPYC, Intel Xeon).", "HSE06 single point, 3 runs (170 atoms): 637 to 2,384 s each on 16 vCPUs (AMD EPYC, Intel Xeon)."]}